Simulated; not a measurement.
{"title": "Selective deposition: binding and first reactions of RuCp₂ [bis(cyclopentadienyl)ruthenium] on α-cristobalite SiO₂(101) with 4.9 NH₂ per nm²", "notation": "A star marks what is bound to the surface. Cp is cyclopentadienyl.", "series": [{"series": "Selective deposition: RuCp₂ [bis(cyclopentadienyl)ruthenium] on each surface", "what_changes": "the surface"}, {"series": "Selective deposition: each precursor on α-cristobalite SiO₂(101) with 4.9 NH₂ per nm²", "what_changes": "the precursor"}], "method": {"slab": "The slab was cut from the bulk crystal, with two sheets of tetrahedra. Its lowest layers are held at the bulk's places, and their cut bonds are capped with H. Its top was annealed with the learned potential PET-MAD-S 1.6, and r²SCAN+rVV10 then chose among several forms. For this record DFT relaxed all but the 40 held atoms of the slab's 120 (Si₃₂N₈H₂₄O₅₆), in a periodic cell of 12.86 by 12.86 Å at 99° (1.63 nm²) that is 30 Å high.", "dft": "Plane-wave PAW DFT, with a cutoff of 540 eV (around which the plane waves fade out), the Γ point alone, Gaussian smearing of 0.01 eV and a dipole correction. Each gas is one molecule in a box, at the same cutoff. Structures were converged on r²SCAN+rVV10's own forces, to 0.03 eV/Å unless a doubt says otherwise, by our optimiser, in which a learned potential only chooses the next point. Each energy is then a single point with a search for lower electronic states, magnetic ones included. The values in HSE06-D3(BJ), optB88-vdW, rev-vdW-DF2 and ωB97M-V are such single points on r²SCAN+rVV10's structures, and not those methods' own minima or saddles.", "search_for_poses": "Poses of the whole molecule were proposed by the learned potential PET-MAD-S 1.6.0 and another learned potential, from 240 starts and by brief heating. DFT relaxed 6 of the lowest. The bound state is the lowest that stayed whole, of those and of the reactions' own starts, and a lower one may exist.", "search_for_reactions": "The sorts of reaction were chosen by rule, from the molecule's groups and the face's sites. Each was searched with the potential PET-MAD (PET-MAD-S 1.6, learned from r²SCAN without spin), with D3(BJ) added, from many docked starts at a few sites of each kind and from the lowest poses, by climbing from half-made bonds and by driving them. A second search with a learned potential proposed further paths. DFT followed the likeliest paths of the likeliest sorts, going by their tops and by how firmly their products are held. A product is its own path's, and a lower one may lie at another site. A saddle has a negative curvature in DFT, and was followed down on both sides. No barrier was searched for between the gas, the bound state and a path's own start. A lower path, or another reaction altogether, may exist.", "warnings": "The optimiser's points go through the program's interface for dynamics, which can warn of a trajectory's energy whenever the search jumps to an unrelated structure. A real change of electronic state at a given structure shows against its single point, and is then listed as a doubt.", "states": "All of these are r²SCAN+rVV10's, unless a key names another method. An atom's number is its place in the cell, and a bonded neighbour is any atom within about 1.3 times the sum of the covalent radii, which at a saddle can be a mere contact. Energies count from the surface before the step, with any arriving gas far away. An imaginary wavenumber is from DFT's curvature along a direction that the optimiser's model gave, so its size is a lower limit. A slab's gap and edges are those of the whole thin slab at its k-points, surface states and underside included, so they aren't the material's own. Where a molecule has no bound empty level, its LUMO is a state of its box. The dipole is the whole cell's, and is positive where its positive end is on top. Lists of vibrations hold the other atoms still, and so can give a smaller imaginary one. Positions are those of the molecule and the atoms that hold it, with the vacuum along +z."}, "known_errors": ["This method's transition states missed our check against measurements: r²SCAN+rVV10 put 18 of 19, mostly of small molecules on silicon and metals, lower against the gas than experiments do, and was off by 0.38 eV on average (76% of their mean size, or 3.7 decades in a rate at 250 °C), and rev-vdW-DF2 by 0.30 eV (59%). A second check judged r²SCAN+rVV10's mean errors by pass marks that we fixed beforehand. Its measurements are mostly of small molecules, and its desorptions mostly of weakly bound ones, near 200 K. The 55 free-energy barriers to desorption from metals were 22% off, mostly too high, which passes, but is no better than guessing one value for all (rev-vdW-DF2 was 30% off, mostly too low, and misses). Without Au and Ag r²SCAN+rVV10's error is 32%, which would miss. The 31 on bare oxides and graphite were 18% off, which passes (rev-vdW-DF2 was 29% off, and misses). The 20 prefactors of desorption were 1.5 decades off, mostly too high, which only just passes, but is no better than guessing one value for all. The 16 free-energy barriers to a first reaction on metals were 26% off, mostly too low, which misses (rev-vdW-DF2 was 26% off, mostly too low, and misses). The 14 free-energy barriers to a layer's decomposition on metals were 51% off, mostly too high, which misses, and is no better than guessing one value for all (rev-vdW-DF2 was 50% off, and misses). The worst was four times too high, in a perfect layer that left its fragments no free site, and 3 more layers gave no value. The 10 chances that a precursor reacts at a collision were 4.2 decades off, too high in 8, which misses, and is no better than guessing one value for all (rev-vdW-DF2 was 4.0 decades off, too high in 8, and misses). About half of those references are our estimates from the dose that saturates a face, whereas the calculation is for its best site. The 12 chances that H₂ or CH₄ reacts at a collision with a metal were 1.6 decades off, too high in 12, which passes (rev-vdW-DF2 was 1.0 decades off, too high in 10, and passes). The 43 full layers' densities were 27% off, which misses. On metals the outcome was right for 42 of 43 molecules that react on heating, and 18 of 27 that leave whole, which misses. Another 5 of its slowest cases hadn't ended. No rate was checked for a precursor of Mo, Ru or Hf, on a native oxide, or for any precursor on a layer.", "In r²SCAN+rVV10, 39 bound states moved by 0.02 eV on average (1% of the binding), and by 0.2 eV at most. The tops of 34 fastest reactions moved by 0.11 eV (11% of the barrier): four were lower by 0.1 to 0.5 eV, and three were higher, the worst by 0.8 and 1.2 eV. Once a slower reaction's top fell by 0.5 eV, which made it the fastest. Both searches share their potentials and their rules for sites, so they can miss the same path.", "Outside the rates, energies are electronic ones, extrapolated to no smearing, with no zero-point, thermal or entropy terms and no spin–orbit coupling. They hold for this slab and coverage, and the slab's size wasn't varied for this case.", "The face is one ideal slab, without steps, defects or impurities other than any that its description names, and it carries one such molecule in each cell.", "These are calculated steps on ideal slabs, and no forecast of whether or where a film grows, even where the methods agree. A rule that we built on such steps called 22 of 50 published cases of selective deposition rightly (44%), where always saying “no selectivity” gets 25.", "The aminated cristobalite slab isn't in its lowest form. The values here count from the slab as it was prepared, unless they say otherwise. We didn't test whether a state has taken a lower form."], "doubts": ["Some of these results are doubtful; see the notes after them."], "binding": {"value": {"quantity": "adsorption energy, which is negative where it binds. With its sign turned it's the barrier to desorption, if none lies in the way of adsorption", "eV": {"r²SCAN+rVV10": -0.81, "HSE06-D3(BJ)": -0.85, "optB88-vdW": -0.92, "rev-vdW-DF2": -0.69, "ωB97M-V": -0.86}, "agreement": "The slab's 5 methods with dispersion agree on the sign, and span 0.23 eV, or 28% of r²SCAN+rVV10's value."}, "relaxed_poses_above_the_lowest_in_r²SCAN+rVV10_eV": "0.00, 0.00, 0.01, 0.01, 0.01, 0.17. These are the relaxations' own energies, before any search for a lower magnetic state.", "held_by": "no bond or hydrogen bond, going by distances", "shortest_distances_Å": {"its C to the face's H": 2.48}, "states": {"the surface alone": {"bonded_neighbours_Å": {"H107": "N99 1.01", "H118": "N110 1.01"}, "bader_charges_e": {"H107": 0.38, "H118": 0.39}, "gap_eV": {"r²SCAN+rVV10": 5.43, "HSE06-D3(BJ)": 6.09}, "band_edges_from_the_vacuum_eV": {"r²SCAN+rVV10": {"highest_filled": -5.94, "lowest_empty": -0.5}, "HSE06-D3(BJ)": {"highest_filled": -6.7, "lowest_empty": -0.61}}, "dipole_e_Å": 1.29}, "the free molecule": {"bonded_neighbours_Å": {"Ru121": "10 C at 2.18 to 2.18", "C126": "H131 1.08, C125 1.43, C122 1.43, Ru121 2.18"}, "bader_charges_e": {"Ru121": 0.66, "C126": -0.11}, "homo_lumo_gap_eV": {"r²SCAN+rVV10": 4.29, "HSE06-D3(BJ)": 5.16}}, "the bound molecule": {"bonded_neighbours_Å": {"H107": "N99 1.01", "H118": "N110 1.01", "Ru121": "10 C at 2.18 to 2.19", "C126": "H131 1.08, C122 1.43, C125 1.43, Ru121 2.18"}, "bader_charges_e": {"H107": 0.39, "H118": 0.4, "Ru121": 0.65, "C126": -0.12, "sum over the atoms from the gas": 0.02}, "gap_eV": {"r²SCAN+rVV10": 4.22, "HSE06-D3(BJ)": 4.9}, "dipole_e_Å": 1.24}}, "vibrations": {"method": "r²SCAN+rVV10, harmonic, with imaginary wavenumbers written as negative", "moving_atoms": "C10H10Ru", "zero_point_energy_less_the_reactants_eV": 0.04, "wavenumbers_per_cm": [3240, 3237, 3230, 3229, 3223, 3221, 3213, 3210, 3207, 3207, 1437, 1435, 1430, 1429, 1377, 1376, 1373, 1370, 1273, 1270, 1122, 1120, 1073, 1068, 1065, 1063, 1017, 1014, 1010, 1009, 930, 928, 901, 900, 875, 860, 854, 848, 846, 836, 829, 820, 820, 815, 625, 624, 585, 584, 422, 421, 414, 412, 381, 337, 169, 164, 80, 69, 52, 47, 37, 33, 22]}, "positions_Å": "N99 8.97 4.92 13.95; H107 8.65 4.38 14.75; N110 3.14 1.99 14.30; H118 3.72 2.24 15.09; Ru121 7.95 2.16 16.69; C122 6.40 3.52 15.96; C123 6.33 3.44 17.38; C124 6.04 2.09 17.74; C125 5.94 1.33 16.54; C126 6.17 2.21 15.43; H127 6.57 4.41 15.37; H128 6.46 4.27 18.07; H129 5.92 1.71 18.74; H130 5.71 0.28 16.47; H131 6.16 1.95 14.39; C132 9.97 2.98 16.83; C133 9.88 2.17 15.66; C134 9.58 0.83 16.07; C135 9.48 0.82 17.49; C136 9.72 2.14 17.97; H137 10.19 4.03 16.86; H138 10.02 2.50 14.64; H139 9.47 -0.01 15.40; H140 9.26 -0.04 18.10; H141 9.72 2.46 19.00"}, "reactions": [{"sort": "exchange of its C₅H₅ with the face's N–H", "equation": "N–H* + RuCp₂ → N–Ru(C₅H₅)* + CpH", "reacting_bonds": {"where_the_path's_search_began": "at an NH₂ bonded to one Si, with that group's own hydrogen", "bonds_to_form": ["H117–C124", "Ru121–N109"], "bonds_to_break": ["N109–H117"], "bonds_free_to_break_or_stay": ["Ru121–C122", "Ru121–C123", "Ru121–C124", "Ru121–C125", "Ru121–C126"]}, "outcome": "One saddle was found on the path.", "doubts": ["Some of these results are doubtful; see the notes after them."], "values": [{"quantity": "barrier, from the bound molecule to the highest saddle", "eV": {"r²SCAN+rVV10": 2.52, "HSE06-D3(BJ)": 2.72, "optB88-vdW": 2.4, "rev-vdW-DF2": 2.42, "ωB97M-V": 3.0}, "agreement": "The slab's 5 methods with dispersion span 0.60 eV, or 24% of r²SCAN+rVV10's value."}, {"quantity": "energy of the highest saddle, from the reactants apart", "eV": {"r²SCAN+rVV10": 1.71, "HSE06-D3(BJ)": 1.87, "optB88-vdW": 1.47, "rev-vdW-DF2": 1.73, "ωB97M-V": 2.13}, "agreement": "The slab's 5 methods with dispersion agree on the sign, and span 0.66 eV, or 39% of r²SCAN+rVV10's value."}, {"quantity": "reaction energy with all the products on the surface, from the reactants apart", "eV": {"r²SCAN+rVV10": 1.02, "HSE06-D3(BJ)": 1.19, "optB88-vdW": 0.78, "rev-vdW-DF2": 1.05, "ωB97M-V": 1.29}, "agreement": "The slab's 5 methods with dispersion agree on the sign, and span 0.51 eV, or 50% of r²SCAN+rVV10's value."}, {"quantity": "reaction energy with the by-product in the gas, from the reactants apart", "eV": {"r²SCAN+rVV10": 2.28, "HSE06-D3(BJ)": 2.27, "optB88-vdW": 1.99, "rev-vdW-DF2": 2.22, "ωB97M-V": 2.32}, "agreement": "The slab's 5 methods with dispersion agree on the sign, and span 0.33 eV, or 14% of r²SCAN+rVV10's value."}, {"quantity": "desorption energy of the by-product, which includes the surface's relaxation afterwards, with no barrier searched for", "eV": {"r²SCAN+rVV10": 1.26, "HSE06-D3(BJ)": 1.08, "optB88-vdW": 1.22, "rev-vdW-DF2": 1.17, "ωB97M-V": 1.04}, "agreement": "The slab's 5 methods with dispersion agree on the sign, and span 0.22 eV, or 17% of r²SCAN+rVV10's value."}], "notes": ["Where two minima follow each other on the path, the saddle between them wasn't located. They can differ in conformation or in bonding."], "states": [{"state": "the path's start", "is": "a minimum", "energy_eV": -0.78, "lengths_Å": {"H117–C124": 2.75, "Ru121–N109": 4.26, "N109–H117": 1.01, "Ru121–C122": 2.19, "Ru121–C123": 2.18, "Ru121–C124": 2.18, "Ru121–C125": 2.18, "Ru121–C126": 2.18}, "bonded_neighbours_Å": {"N109": "H117 1.01, H113 1.01, Si81 1.71", "H117": "N109 1.01", "Ru121": "10 C at 2.18 to 2.19", "C122": "H127 1.08, C126 1.43, C123 1.43, Ru121 2.19", "C123": "H128 1.08, C122 1.43, C124 1.43, Ru121 2.18", "C124": "H129 1.08, C125 1.43, C123 1.43, Ru121 2.18", "C125": "H130 1.08, C126 1.43, C124 1.43, Ru121 2.18", "C126": "H131 1.08, C125 1.43, C122 1.43, Ru121 2.18"}, "bader_charges_e": {"N109": -1.6, "H117": 0.4, "Ru121": 0.66, "C122": -0.12, "C123": -0.12, "C124": -0.12, "C125": -0.12, "C126": -0.12, "sum over the atoms from the gas": 0.02}, "gap_eV": {"r²SCAN+rVV10": 4.23, "HSE06-D3(BJ)": 4.91}, "dipole_e_Å": 1.22}, {"state": "intermediate 1", "is": "a minimum", "energy_eV": 0.9, "lengths_Å": {"H117–C124": 2.09, "Ru121–N109": 2.3, "N109–H117": 1.02, "Ru121–C122": 2.35, "Ru121–C123": 3.0, "Ru121–C124": 3.1, "Ru121–C125": 2.53, "Ru121–C126": 2.15}}, {"state": "the saddle", "is": "a saddle", "energy_eV": 1.71, "lengths_Å": {"H117–C124": 1.31, "Ru121–N109": 2.15, "N109–H117": 1.4, "Ru121–C122": 2.42, "Ru121–C123": 2.9, "Ru121–C124": 2.93, "Ru121–C125": 2.39, "Ru121–C126": 2.16}, "angles_deg": {"N109–H117–C124": 147, "Ru121–C124–H117": 62, "H117–N109–Ru121": 91, "C122–Ru121–N109": 101, "C123–Ru121–N109": 73, "C124–Ru121–N109": 59, "C125–Ru121–N109": 80, "C126–Ru121–N109": 111}, "imaginary_wavenumber_per_cm": 1099, "bonded_neighbours_Å": {"N109": "H113 1.02, Si81 1.71, Ru121 2.15", "H117": "C124 1.31", "Ru121": "8 C at 2.11 to 2.42, N109 2.15", "C122": "H127 1.08, C123 1.39, C126 1.44, Ru121 2.42", "C123": "H128 1.08, C122 1.39, C124 1.44", "C124": "H129 1.09, H117 1.31, C123 1.44, C125 1.48", "C125": "H130 1.08, C126 1.41, C124 1.48, Ru121 2.39", "C126": "H131 1.08, C125 1.41, C122 1.44, Ru121 2.16"}, "bader_charges_e": {"N109": -1.6, "H117": 0.31, "Ru121": 0.81, "C122": -0.12, "C123": -0.05, "C124": -0.14, "C125": -0.13, "C126": -0.12}, "gap_eV": {"r²SCAN+rVV10": 2.58, "HSE06-D3(BJ)": 3.65}, "dipole_e_Å": 1.09}, {"state": "the path's end", "is": "a minimum", "energy_eV": 1.02, "lengths_Å": {"H117–C124": 1.09, "Ru121–N109": 2.15, "N109–H117": 2.32, "Ru121–C122": 2.14, "Ru121–C123": 2.24, "Ru121–C124": 2.75, "Ru121–C125": 2.21, "Ru121–C126": 2.13}, "bonded_neighbours_Å": {"N109": "H113 1.02, Si81 1.68, Ru121 2.15", "H117": "C124 1.09", "Ru121": "9 C at 2.13 to 2.24, N109 2.15", "C122": "H127 1.08, C123 1.41, C126 1.44, Ru121 2.14", "C123": "H128 1.08, C122 1.41, C124 1.51, Ru121 2.24", "C124": "H117 1.09, H129 1.10, C125 1.51, C123 1.51", "C125": "H130 1.08, C126 1.42, C124 1.51, Ru121 2.21", "C126": "H131 1.08, C125 1.42, C122 1.44, Ru121 2.13"}, "bader_charges_e": {"N109": -1.64, "H117": 0.06, "Ru121": 0.9, "C122": -0.12, "C123": -0.1, "C124": 0.08, "C125": -0.11, "C126": -0.12}, "gap_eV": {"r²SCAN+rVV10": 3.07, "HSE06-D3(BJ)": 4.13}, "dipole_e_Å": 1.51}, {"state": "the surface after the step", "is": "a minimum", "lengths_Å": {"Ru121–N109": 1.98}, "bonded_neighbours_Å": {"N109": "H113 1.01, Si81 1.68, Ru121 1.98", "Ru121": "N109 1.98, C135 2.09, C134 2.09, C136 2.11, C133 2.13, C132 2.17, O85 2.27"}, "bader_charges_e": {"N109": -1.67, "Ru121": 0.81}, "gap_eV": {"r²SCAN+rVV10": 2.56, "HSE06-D3(BJ)": 3.83}, "band_edges_from_the_vacuum_eV": {"r²SCAN+rVV10": {"highest_filled": -4.2, "lowest_empty": -1.64}, "HSE06-D3(BJ)": {"highest_filled": -4.91, "lowest_empty": -1.08}}, "dipole_e_Å": 1.04, "other_bonds_since_the_reactants": "O85–Ru121 formed"}, {"state": "the leaving gas", "is": "a molecule of C₅H₆", "lengths_Å": {"H117–C124": 1.1}, "bonded_neighbours_Å": {"H117": "C124 1.10", "C122": "H127 1.08, C123 1.35, C126 1.46", "C123": "H128 1.08, C122 1.35, C124 1.50", "C124": "H129 1.10, H117 1.10, C123 1.50, C125 1.50", "C125": "H130 1.08, C126 1.35, C124 1.50", "C126": "H131 1.08, C125 1.35, C122 1.46"}, "bader_charges_e": {"H117": 0.03, "C122": -0.04, "C123": -0.05, "C124": 0.02, "C125": -0.05, "C126": -0.04}, "homo_lumo_gap_eV": {"r²SCAN+rVV10": 4.15, "HSE06-D3(BJ)": 5.0}}], "vibrations_at_its_top": {"method": "r²SCAN+rVV10, harmonic, with imaginary wavenumbers written as negative", "moving_atoms": "C10H12NRu", "zero_point_energy_less_the_reactants_eV": -0.11, "wavenumbers_per_cm": [3449, 3236, 3226, 3223, 3206, 3205, 3199, 3195, 3185, 3177, 3143, 1510, 1466, 1437, 1431, 1426, 1396, 1373, 1366, 1361, 1308, 1274, 1249, 1117, 1109, 1081, 1074, 1066, 1057, 1032, 1012, 1011, 1005, 982, 942, 927, 918, 912, 875, 868, 859, 842, 838, 834, 824, 819, 807, 784, 770, 741, 663, 623, 595, 592, 477, 452, 428, 424, 387, 316, 240, 202, 161, 148, 111, 105, 78, 59, 48, 35, 31, -1099]}, "positions_Å": {"the saddle": "Si81 5.17 12.27 12.89; N109 5.01 11.72 14.50; H113 4.07 11.37 14.68; H117 5.86 10.72 14.99; Ru121 5.56 13.04 16.10; C122 7.77 12.21 16.65; C123 7.75 11.16 15.73; C124 6.62 10.30 15.97; C125 5.94 10.92 17.14; C126 6.71 12.01 17.61; H127 8.51 13.00 16.69; H128 8.42 11.08 14.89; H129 6.68 9.23 15.87; H130 5.13 10.47 17.68; H131 6.64 12.49 18.57; C132 5.97 15.16 16.01; C133 5.62 14.82 17.35; C134 4.31 14.23 17.32; C135 3.84 14.26 15.96; C136 4.87 14.85 15.15; H137 6.93 15.54 15.69; H138 6.25 14.94 18.22; H139 3.77 13.86 18.17; H140 2.90 13.89 15.60; H141 4.83 15.00 14.08", "the surface after the step": "Si81 5.08 12.26 12.80; O85 6.43 13.22 12.86; N109 5.10 11.79 14.41; H113 4.32 11.37 14.88; Ru121 6.55 12.94 15.11; C132 7.95 14.39 15.93; C133 8.39 13.06 16.19; C134 7.36 12.38 16.95; C135 6.28 13.30 17.15; C136 6.64 14.53 16.49; H137 8.46 15.13 15.34; H138 9.32 12.60 15.87; H139 7.41 11.36 17.31; H140 5.37 13.10 17.68; H141 6.02 15.42 16.44"}, "notes_on_the_results": {"doubts": ["Intermediate 1 lies 1.68 eV above the path's start. No path up to it was converged, so a higher saddle may lie there."]}}], "rates": {"about": "Rates are by transition-state theory, from each named method's energies on r²SCAN+rVV10's structures, with a value for each temperature. The spread is the range of the methods' logarithms. rev-vdW-DF2 and optB88-vdW are close kin, so their agreement shows little. Gases are ideal, with their translation, rigid rotation, symmetry number and spin. Calculated vibrations are r²SCAN+rVV10's harmonic ones, of the whole molecule and of the surface's light atoms that it engages. A small imaginary one counts as real, and any under 50 cm⁻¹ is raised to that. Every site is taken to cover 0.2 nm², to match the calculated one, to ignore its neighbours and to trap each molecule that strikes it while it's empty. Desorption follows from that by detailed balance. “At once” marks a constant over kT/h, about 10¹³ s⁻¹, where this theory fails and no spread is given. A reaction's rate is how fast an unreacted site is converted for good, if that were its only reaction. A product can fall back until its by-product leaves, or until a further step uses it up, which is assumed to take a second. Only the time that a site spends unreacted is counted, so a rate can exceed that step's. The rate includes the wait for a molecule, so it can't exceed the collisions, and methods that all reach that limit may still differ on the barrier. Tunnelling, other conformers and a weakly bound molecule's free gliding are left out, so the spread isn't the whole error. These are single steps on an ideal face, and not rates of growth.", "celsius": [150, 250, 350, 450], "gas_pressure_Pa": 10, "log10_collisions_with_a_site_per_second": [4.2, 4.2, 4.1, 4.1], "the_whole_molecule": {"vibrations": "calculated", "entropy_of_adsorption_J_per_mol_K_at_250_C_and_1_bar": -162, "desorption": {"log10_prefactor_per_second_at_250_C": 16.4, "arrhenius_activation_energy_eV_at_250_C": {"r²SCAN+rVV10": 0.68, "rev-vdW-DF2": 0.56, "optB88-vdW": 0.8, "HSE06-D3(BJ)": 0.73, "ωB97M-V": 0.74}, "log10_rate_constant_per_second": {"r²SCAN+rVV10": [8.2, 9.8, 10.9, 11.6], "rev-vdW-DF2": [9.7, 11.0, 11.8, 12.4], "optB88-vdW": [6.8, 8.7, 9.9, 10.8], "HSE06-D3(BJ)": [7.7, 9.4, 10.5, 11.3], "ωB97M-V": [7.5, 9.3, 10.4, 11.2], "spread": [2.9, 2.3, 1.9, 1.6]}}, "log10_share_of_sites_taken_if_it_did_not_react": {"r²SCAN+rVV10": [-4.0, -5.6, -6.7, -7.5], "rev-vdW-DF2": [-5.4, -6.8, -7.7, -8.3], "optB88-vdW": [-2.6, -4.5, -5.8, -6.7], "HSE06-D3(BJ)": [-3.4, -5.2, -6.3, -7.1], "ωB97M-V": [-3.3, -5.1, -6.2, -7.1], "spread": [2.8, 2.3, 1.9, 1.6]}}, "reactions": [{"equation": "N–H* + RuCp₂ → N–Ru(C₅H₅)* + CpH", "vibrations": "calculated", "over_its_transition_state_from_the_bound_molecule": {"log10_prefactor_per_second_at_250_C": 12.2, "arrhenius_activation_energy_eV_at_250_C": {"r²SCAN+rVV10": 2.37, "rev-vdW-DF2": 2.28, "optB88-vdW": 2.25, "HSE06-D3(BJ)": 2.58, "ωB97M-V": 2.85}, "log10_rate_constant_per_second": {"r²SCAN+rVV10": [-16.1, -10.7, -7.0, -4.4], "rev-vdW-DF2": [-14.9, -9.7, -6.2, -3.7], "optB88-vdW": [-14.7, -9.5, -6.0, -3.5], "HSE06-D3(BJ)": [-18.5, -12.7, -8.7, -5.8], "ωB97M-V": [-21.8, -15.3, -10.9, -7.7], "spread": [7.1, 5.8, 4.9, 4.2]}}, "log10_reverse_rate_constant_per_second": {"r²SCAN+rVV10": [6.7, 8.0, 8.9, 9.6], "rev-vdW-DF2": [6.8, 8.1, 9.0, 9.6], "optB88-vdW": [6.7, 8.0, 8.9, 9.5], "HSE06-D3(BJ)": [6.9, 8.2, 9.1, 9.7], "ωB97M-V": [4.9, 6.6, 7.7, 8.5], "spread": [2.0, 1.6, 1.4, 1.2]}, "desorption_of_its_by_product": {"log10_prefactor_per_second_at_250_C": 18.3, "arrhenius_activation_energy_eV_at_250_C": {"r²SCAN+rVV10": 1.12, "rev-vdW-DF2": 1.03, "optB88-vdW": 1.08, "HSE06-D3(BJ)": 0.94, "ωB97M-V": 0.9}, "log10_rate_constant_per_second": {"r²SCAN+rVV10": [4.9, 7.5, 9.2, 10.5], "rev-vdW-DF2": [6.0, 8.4, 10.0, 11.1], "optB88-vdW": [5.5, 7.9, 9.6, 10.8], "HSE06-D3(BJ)": [7.1, 9.3, 10.7, 11.7], "ωB97M-V": [7.6, 9.7, 11.1, 12.0], "spread": [2.7, 2.2, 1.9, 1.5]}}, "log10_chance_that_a_colliding_molecule_reacts_before_it_leaves": {"r²SCAN+rVV10": [-26.1, -21.1, -18.0, -16.0], "rev-vdW-DF2": [-25.4, -20.9, -18.1, -16.1], "optB88-vdW": [-22.7, -18.5, -16.0, -14.3], "HSE06-D3(BJ)": [-26.4, -22.1, -19.2, -17.1], "ωB97M-V": [-29.3, -24.6, -21.3, -18.9], "spread": [6.6, 6.1, 5.3, 4.6]}, "log10_rate_per_site_per_second": {"r²SCAN+rVV10": [-21.9, -16.9, -13.9, -11.9], "rev-vdW-DF2": [-21.2, -16.7, -13.9, -12.0], "optB88-vdW": [-18.5, -14.4, -11.9, -10.2], "HSE06-D3(BJ)": [-22.2, -17.9, -15.0, -12.9], "ωB97M-V": [-25.1, -20.4, -17.1, -14.8], "spread": [6.6, 6.0, 5.2, 4.6]}}]}, "notes_on_the_results": {"doubts": ["Its top sheet keeps the crystal's tilts. In r²SCAN+rVV10 another pattern of tilts is lower, by 9 meV for each NH₂."]}, "run_times": ["placing of the adsorbate's starts, by geometry alone: 6 s on 4 vCPUs (AMD EPYC).", "relaxations with a learned potential, and not DFT, 2 runs (141 atoms): 2 to 57 s each on one shared H100.", "anneals by molecular dynamics, and relaxations with a learned potential, and not DFT, 2 runs (130 to 141 atoms): 34 to 52 s each on one shared H100.", "search for poses with the learned potential PET-MAD-S 1.6.0 and D3 (141 atoms): 1,570 s on 16 vCPUs (AMD EPYC).", "r²SCAN+rVV10 relaxation, with the learned potential PET-MAD choosing the steps, 10 runs (120 to 141 atoms): 49 to 572 s each on 16 vCPUs (AMD EPYC, Intel Xeon).", "r²SCAN+rVV10 single point, with a search for lower electronic states, 9 runs (120 to 141 atoms): 67 to 334 s each on 16 vCPUs (AMD EPYC, Intel Xeon).", "r²SCAN+rVV10 relaxation of a molecule in the DFT code, with the learned potential PET-MAD choosing the steps, 2 runs (11 to 21 atoms): 19 to 28 s each on 8 vCPUs (AMD EPYC).", "r²SCAN+rVV10 single point of a molecule in the DFT code, with a search for lower electronic states, 2 runs (11 to 21 atoms): 62 to 63 s each on 8 vCPUs (AMD EPYC).", "search for the step's paths with the learned potential PET-MAD and D3(BJ) (141 atoms): 5,584 s on 16 vCPUs (Intel Xeon).", "first guesses at the step's saddles with the learned potential PET-MAD and D3(BJ) (141 atoms): 620 s on 16 vCPUs (AMD EPYC).", "searches for saddles and their ends with a learned potential, and not DFT, 3 runs (141 atoms): 20 to 344 s each on one shared H100.", "turning groups about their bonds, with no energies: 4 s on 4 vCPUs (Intel Xeon).", "checks of the proposed structures with the learned potential PET-MAD and D3(BJ) (141 atoms): 1,043 s on 8 vCPUs (AMD EPYC).", "r²SCAN+rVV10 search for saddles and their ends in the DFT code, with the learned potential PET-MAD choosing the steps (141 atoms): 1,921 s on 32 vCPUs (Intel Xeon).", "r²SCAN+rVV10 search for saddles and their ends in the DFT code, with the learned potential PET-MAD choosing the steps, 2 runs (141 atoms): 333 to 340 s each on 16 vCPUs (AMD EPYC).", "rev-vdW-DF2 single point of a molecule in the DFT code, with a search for lower electronic states, 2 runs (11 to 21 atoms): 24 to 42 s each on 8 vCPUs (AMD EPYC).", "optB88-vdW single point of a molecule in the DFT code, with a search for lower electronic states, 2 runs (11 to 21 atoms): 28 to 49 s each on 8 vCPUs (AMD EPYC).", "HSE06-D3(BJ) single point of a molecule in the DFT code, with a search for lower electronic states (21 atoms): 12 s on one H200.", "ωB97M-V single point of a molecule in the DFT code, with a search for lower electronic states (21 atoms): 16 s on one H200.", "HSE06-D3(BJ) single point of a molecule in the DFT code, with a search for lower electronic states (11 atoms): 63 s on 8 vCPUs (AMD EPYC).", "ωB97M-V single point of a molecule in the DFT code, with a search for lower electronic states (11 atoms): 139 s on 8 vCPUs (AMD EPYC).", "rev-vdW-DF2 single point, with a search for lower electronic states, 2 runs (120 to 141 atoms): 40 to 80 s each on 16 vCPUs (AMD EPYC).", "optB88-vdW single point, with a search for lower electronic states, 2 runs (120 to 141 atoms): 50 to 171 s each on 16 vCPUs (AMD EPYC, Intel Xeon).", "HSE06-D3(BJ) single point, with a search for lower electronic states, 2 runs (120 to 141 atoms): 200 to 437 s each on 16 vCPUs (AMD EPYC, Intel Xeon).", "ωB97M-V single point, with a search for lower electronic states, 2 runs (120 to 141 atoms): 622 to 1,421 s each on 16 vCPUs (Intel Xeon).", "rev-vdW-DF2 single points on 4 structures in the DFT code, with a search for lower electronic states (141 atoms): 243 s on 16 vCPUs (AMD EPYC).", "optB88-vdW single points on 4 structures in the DFT code, with a search for lower electronic states (141 atoms): 222 s on 16 vCPUs (AMD EPYC).", "HSE06-D3(BJ) single points on 4 structures in the DFT code, with a search for lower electronic states (141 atoms): 2,279 s on 16 vCPUs (Intel Xeon).", "a run of the DFT code that needed more memory (130 atoms): 3,684 s on 16 vCPUs (Intel Xeon).", "ωB97M-V single points on 4 structures in the DFT code, with a search for lower electronic states (141 atoms): 2,351 s on 32 vCPUs (AMD EPYC).", "r²SCAN+rVV10 force constants by finite differences in the DFT code, 10 runs (120 to 141 atoms): 346 to 3,339 s each on 16 vCPUs (AMD EPYC, Intel Xeon).", "r²SCAN+rVV10 force constants by finite differences in the DFT code, 2 runs (11 to 21 atoms): 498 to 819 s each on 8 vCPUs (AMD EPYC, Intel Xeon)."]}